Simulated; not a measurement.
{"formula": "V3Ru5", "space_group": "Cmmm", "property": "relaxed structure and formation energy", "method": {"name": "r²SCAN", "program": "dft", "known_error": "On alloys and other crystals with few anions or none in our tests, it missed measured formation enthalpies by 0.05 eV per atom and volumes by 1.5% on average. Its competing phases and elements may have used any of our builds. Put on one zero, their energies agreed within 0.13 meV per atom in nine of ten, but about one magnetic run in fifty ended in another state."}, "notes": ["A learned potential took the relaxation's first steps, and DFT finished it. No distortion of lower symmetry was looked for, except any that an order of spins or orbitals brings, so the crystal may be unstable against one.", "The hull is built from a list of measured and predicted phases of these elements, in the same method. Most of those were relaxed by a learned potential and then loosely by DFT, which in a few left the potential's cell as it was.", "In our tests the cohesive energies of 22 transition metals missed by 0.4 eV per atom on average, and a compound carries its elements' errors in proportion.", "The states at the Fermi level are averaged over about 0.1 eV.", "A label such as V1 counts that element's sites, in the structure's order.", "The formation energy is relative to bcc V and hcp Ru."], "structure": {"cell": {"a": 6.759, "b": 8.02, "c": 3.974}, "sites": [["V", "2a", 0, 0, 0], ["V", "4j", 0, 0.2861, 0.5], ["Ru", "2b", 0.5, 0, 0], ["Ru", "4e", 0.25, 0.25, 0], ["Ru", "4h", 0.216, 0, 0.5]], "relaxed_in": "r²SCAN", "before_relaxation": {"source": "a calculated one from the Open Quantum Materials Database", "space_group": "Cmmm", "cell": {"a": 6.825, "b": 8.02, "c": 3.973}, "sites": [["V", "2a", 0, 0, 0], ["V", "4j", 0, 0.2856, 0.5], ["Ru", "2b", 0.5, 0, 0], ["Ru", "4e", 0.25, 0.25, 0], ["Ru", "4h", 0.2168, 0, 0.5]]}}, "values": {"formation_energy_eV_per_atom": -0.219, "energy_above_hull_meV_per_atom": 71, "cohesive_energy_eV_per_atom": 5.91, "band_gap_eV": 0.0, "states_at_fermi_level_per_eV_per_atom": 0.64, "unenhanced_sommerfeld_coefficient_mJ_per_K2_per_mol_of_atoms": 1.51, "density_g_per_cm3": 10.15, "volume_Å3_per_atom": 13.46, "magnetic_order": "none", "dimensions_of_bonding": 3, "is_polar": false, "nearest_neighbours_Å": {"V–Ru": 2.47, "Ru–Ru": 2.62}, "neighbours": {"V1": "8 Ru (4 at 2.47 and 4 at 2.62 Å) and 4 V at 3.03 Å", "V2": "10 Ru at 2.57 to 2.72 Å and 2 V at 3.03 Å", "Ru1": "8 Ru (4 at 2.62 and 4 at 2.76 Å) and 4 V at 2.63 Å [cuboctahedron]", "Ru2": "6 V at 2.62 Å and 6 Ru (2 at 2.62 and 4 at 2.83 Å) [cuboctahedron]", "Ru3": "6 V (2 at 2.47, 2 at 2.57 and 2 at 2.72 Å) and 7 Ru (2 at 2.76, 4 at 2.83 and 1 at 2.92 Å)"}, "lowest_mixture_of_other_formulas": [{"formula": "VRu", "space_group": "Pmma", "share_of_atoms": 0.75, "formation_energy_eV_per_atom": -0.318, "structure_is_from": "OQMD"}, {"formula": "Ru", "share_of_atoms": 0.25}], "energy_above_that_mixture_meV_per_atom": 20}, "notes_on_the_results": {"notes": ["The crystal lies 71 meV per atom above another structure of this formula, one built by analogy with a form of Ru₅Si₃, in space group Pbam. That structure has a formation energy of −0.290 eV per atom and 13.4 Å³ per atom, and is listed with 16 atoms in its primitive cell. On its own mesh of k-points, that structure's gap is zero in r²SCAN.", "The relaxed crystal is itself among the listed phases, one from OQMD.", "No lower state came from starting with parallel or opposed spins."]}, "run_times": {"relaxation_and_ground_state": ["The learned potential PET-OMat, first guess at the structure, which DFT may not use (8 atoms): 8 s on 4 vCPUs (Intel Xeon).", "r²SCAN single point, 9 runs (8 atoms): from 10 s (336 k-points, light settings) to 31 s (336 k-points, spin-polarised, light settings) on 4 vCPUs, summing to 2.6 min.", "r²SCAN single point, 3 runs (16 atoms, spin-polarised, light settings): from 9 s (192 k-points) to 20 s (168 k-points) on 16 vCPUs (AMD EPYC), summing to 42 s.", "r²SCAN relaxation, 2 runs (8 atoms): 8 s (336 k-points, 6 steps) and 12 s (768 k-points, 4 steps) on 16 vCPUs (AMD EPYC).", "r²SCAN single point with band energies (8 atoms, 448 k-points, bands at 336 k-points): 7 s on 16 vCPUs (AMD EPYC).", "Together these used 29 vCPU-minutes."]}}